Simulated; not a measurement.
{"formula": "K2AgVS4", "space_group": "Fddd", "property": "the gap and the moments in a hybrid functional", "method": {"name": "a hybrid functional, starting from the crystal as relaxed in r²SCAN+rVV10", "program": "dft", "settings": {"hybrid": "PBE0"}, "run_in": "PBE0", "as_run": ["The DFT code calculated the crystal as relaxed in r²SCAN+rVV10, with no atom moved, in PBE0, which has 25% exact exchange at every range, with the rest of exchange and correlation from PBE."], "in_general": "Bands and any moments are made self-consistent in the hybrid from the ground state's magnetic order, with atoms held and without spin–orbit coupling. The less a crystal screens, the more exact exchange it needs. In our tests against 125 nonmagnetic solids' measured gaps, HSE06 was mostly nearer where PBE0 gave under 5 eV, which averaged 0.5 too wide. PBE0 was nearer above. Beyond 6.5 eV both fell short. The DFT code gives the levels and the moments, and our own scripts find the band edges among them."}, "notes": ["The DFT code calculated the crystal as relaxed in r²SCAN+rVV10, with no atom moved, in PBE0, which has 25% exact exchange at every range, with the rest of exchange and correlation from PBE."], "structure": {"origin_choice": 2, "cell": {"a": 5.765, "b": 12.811, "c": 21.943}, "sites": [["K", "16g", 0.125, 0.125, 0.443], ["Ag", "8a", 0.125, 0.125, 0.125], ["V", "8b", 0.125, 0.125, 0.625], ["S", "32h", 0.0787, 0.2733, 0.9332]], "relaxed_in": "r²SCAN+rVV10", "starting_structure": "a measured one from the Crystallography Open Database"}, "values": {"band_gap_by_PBE0_in_eV": 3.04}, "notes_on_the_results": {"notes": ["Band gap (PBE0): 3.04 eV, indirect, from a point near k = (0.49, 0, 0) to Γ. The least direct gap is 3.13 eV, at a point near k = (0.49, 0, 0). r²SCAN+rVV10's own gap is 1.53 eV, and its least direct gap is 1.61 eV. Here k is in the reciprocal axes of the conventional cell."]}, "run_times": {"this_calculation": ["PBE0 single point with band energies (16 atoms, 45 k-points, bands at 5 k-points): 1.9 min on 16 vCPUs (AMD EPYC)."]}}